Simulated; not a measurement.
{"formula": "Gd2Ge2O7", "space_group": "P1", "property": "dielectric response", "method": {"name": "r²SCAN finite displacements for the vibrations and the Born charges, by forces and Berry phases, and HSE06 perturbation theory for the electronic permittivity, at 0 K, in its magnetic order", "program": "dft", "known_error": "In our tests of this method on magnetic insulators in which HSE06 gave a value, most of them with a U, the electronic permittivity was typically 5% from the measured one (12 crystals, whose mean errors reached 10%), and the static one typically 7% (15, many measured at room temperature, whose mean errors reached 21%)."}, "notes": ["The indices and the reflectance, at normal incidence, hold well below the gap and above the vibrations, and the polarisability is by Clausius and Mossotti's relation. A single permittivity is a mean over directions, and the single index and the reflectance follow from the mean electronic permittivity. The principal indices are listed lowest first, and the birefringence is their spread.", "Tensors have x along a and y in the plane of a and b, and a Born tensor is that of the atom at its site's listed position, with a row for each direction of the field. An element's sites are numbered in the structure's order.", "The listed frequencies are harmonic, at Γ and transverse, with each degenerate set given once. Stability away from Γ wasn't calculated.", "The static permittivity is for a cell that keeps its shape, so it leaves out any part from a piezoelectric strain.", "The remaining notes are on the crystal's structure and ground state.", "A crystal with this formula and space group has been made, but this one began from another, predicted structure, and needn't have the same arrangement of atoms.", "The gap in r²SCAN is typically 20 to 30% too narrow, by our tests.", "r²SCAN can choose the wrong magnetic order, or give one to a crystal that really has none."], "caution": "Some of these results are doubtful; see the notes after them.", "structure": {"cell": {"a": 6.749, "b": 6.846, "c": 6.899, "alpha": 64.54, "beta": 86.8, "gamma": 87.49}, "sites": [["Gd", "1a", 0, 0, 0], ["Gd", "1a", 0.0619, 0.5107, 0.4908], ["Gd", "1a", 0.3028, 0.9784, 0.4982], ["Gd", "1a", 0.5803, 0.4293, 0.8476], ["Ge", "1a", 0.1137, 0.4714, 0.9784], ["Ge", "1a", 0.4708, 0.8707, 0.0381], ["Ge", "1a", 0.5661, 0.4263, 0.353], ["Ge", "1a", 0.8062, 0.9903, 0.5044], ["O", "1a", 0.0229, 0.6132, 0.1231], ["O", "1a", 0.2539, 0.6055, 0.7328], ["O", "1a", 0.2586, 0.2361, 0.1087], ["O", "1a", 0.2902, 0.9591, 0.8509], ["O", "1a", 0.3412, 0.3245, 0.4805], ["O", "1a", 0.3596, 0.7835, 0.2957], ["O", "1a", 0.5656, 0.6052, 0.0761], ["O", "1a", 0.62, 0.8194, 0.6553], ["O", "1a", 0.6606, 0.054, 0.9663], ["O", "1a", 0.6686, 0.2043, 0.3033], ["O", "1a", 0.7151, 0.4824, 0.5148], ["O", "1a", 0.9253, 0.3816, 0.8667], ["O", "1a", 0.9734, 0.8768, 0.373], ["O", "1a", 0.978, 0.0956, 0.6153]], "relaxed_in": "r²SCAN", "starting_structure": "a calculated one from the Open Quantum Materials Database"}, "values": {"static_permittivity": 15.2, "electronic_permittivity": 3.52, "ionic_permittivity": 11.7, "refractive_index": 1.88, "principal_refractive_indices": [1.865, 1.867, 1.898], "birefringence": 0.033, "reflectance_below_the_gap": 0.093, "electronic_polarisability_Å3_per_formula_unit": 15.7, "static_permittivity_tensor": [[17.3, 0.9, 0.7], [0.9, 14.6, -1.7], [0.7, -1.7, 13.8]], "electronic_permittivity_tensor": [[3.55, -0.06, -0.02], [-0.06, 3.52, 0.01], [-0.02, 0.01, 3.49]], "born_charges_e": [{"site": "Gd1", "mean": 4.0, "tensor": [[4.25, -0.51, 0], [-0.34, 3.85, 0.06], [-0.03, -0.05, 3.9]]}, {"site": "Gd2", "mean": 3.96, "tensor": [[4.2, -0.23, -0.13], [-0.03, 3.81, 0], [-0.1, 0.08, 3.89]]}, {"site": "Gd3", "mean": 3.98, "tensor": [[3.58, -0.03, 0.19], [0.05, 4.21, 0.1], [0.12, 0.23, 4.15]]}, {"site": "Gd4", "mean": 4.1, "tensor": [[4.05, -0.34, -0.23], [-0.46, 4.16, 0.05], [-0.15, -0.05, 4.1]]}, {"site": "Ge1", "mean": 3.21, "tensor": [[2.98, 0.11, 0.04], [0, 3.38, 0.31], [-0.04, 0.35, 3.27]]}, {"site": "Ge2", "mean": 3.43, "tensor": [[3.45, 0.12, -0.17], [0.02, 3.46, -0.1], [-0.08, -0.31, 3.4]]}, {"site": "Ge3", "mean": 3.47, "tensor": [[3.5, -0.2, 0.15], [-0.19, 3.64, -0.06], [0.28, -0.18, 3.26]]}, {"site": "Ge4", "mean": 3.33, "tensor": [[3.81, -0.01, -0.01], [-0.15, 3.31, -0.11], [-0.13, 0.21, 2.87]]}, {"site": "O1", "mean": -2.1, "tensor": [[-1.3, 0.19, 0.05], [0.25, -2.67, -0.44], [0.06, -0.42, -2.34]]}, {"site": "O2", "mean": -2.16, "tensor": [[-2.13, -0.11, 0.08], [-0.2, -1.89, 0.41], [0.01, 0.19, -2.46]]}, {"site": "O3", "mean": -1.99, "tensor": [[-1.89, 0.07, -0.17], [0.03, -1.96, 0.31], [-0.21, 0.43, -2.13]]}, {"site": "O4", "mean": -2.12, "tensor": [[-2.49, 0.29, -0.04], [0.25, -1.5, -0.35], [-0.13, -0.34, -2.37]]}, {"site": "O5", "mean": -2.11, "tensor": [[-2.6, 0.2, 0.28], [0.18, -2.34, 0.03], [0.28, 0.1, -1.4]]}, {"site": "O6", "mean": -2.12, "tensor": [[-1.79, 0.17, 0.37], [0.2, -2.23, -0.34], [0.37, -0.31, -2.35]]}, {"site": "O7", "mean": -2.07, "tensor": [[-1.32, 0.39, -0.05], [0.29, -2.62, 0.03], [-0.14, -0.03, -2.28]]}, {"site": "O8", "mean": -2.03, "tensor": [[-2.29, -0.16, 0.16], [-0.19, -2.0, 0.52], [0.3, 0.49, -1.8]]}, {"site": "O9", "mean": -2.15, "tensor": [[-2.81, -0.28, 0.1], [-0.16, -2.22, 0.36], [0.13, 0.39, -1.42]]}, {"site": "O10", "mean": -2.0, "tensor": [[-1.91, 0.57, -0.29], [0.57, -2.3, 0.38], [-0.32, 0.35, -1.78]]}, {"site": "O11", "mean": -2.07, "tensor": [[-2.52, -0.24, -0.1], [-0.15, -1.53, -0.52], [-0.04, -0.41, -2.18]]}, {"site": "O12", "mean": -2.24, "tensor": [[-2.7, -0.21, -0.27], [-0.13, -2.07, -0.05], [-0.14, 0, -1.97]]}, {"site": "O13", "mean": -2.22, "tensor": [[-1.91, 0.44, 0.18], [0.44, -2.45, -0.28], [0.2, -0.34, -2.31]]}, {"site": "O14", "mean": -2.08, "tensor": [[-2.17, -0.22, -0.13], [-0.29, -2.04, -0.31], [-0.22, -0.37, -2.03]]}], "infrared_active_frequencies_cm-1": [43, 53, 73, 87, 93, 102, 112, 116, 119, 133, 142, 148, 159, 166, 167, 178, 182, 189, 191, 207, 213, 216, 231, 234, 239, 242, 254, 266, 268, 277, 284, 303, 323, 335, 344, 360, 361, 379, 388, 397, 402, 408, 432, 435, 448, 475, 512, 544, 638, 677, 685, 703, 713, 744, 760, 767, 776, 778, 789, 805, 821, 824, 843], "permittivity_that_each_adds": [1.14, 0.13, 0.42, 0.14, 0.31, 0.3, 0.13, 0.36, 0.52, 0.38, 0.89, 0.22, 0.66, 0.33, 0.37, 0.37, 0.36, 0.29, 0.2, 0.12, 0.18, 0.14, 0.22, 0.0, 0.23, 0.02, 0.05, 0.08, 0.2, 0.14, 0.08, 0.15, 0.03, 0.09, 0.19, 0.41, 0.28, 0.06, 0.3, 0.05, 0.09, 0.02, 0.02, 0.05, 0.05, 0.05, 0.03, 0.03, 0.12, 0.16, 0.11, 0.09, 0.07, 0.06, 0.01, 0.03, 0.02, 0.01, 0.02, 0.06, 0.02, 0.01, 0.01], "other_optical_frequencies_cm-1": [], "highest_polar_longitudinal_frequency_cm-1": 866}, "measured": ["Measured on Gd2Ge2O7 (phase not stated): refractive index 1.922."], "ground_state": {"method": "r²SCAN", "program": "dft", "energy_above_hull_meV_per_atom": 15, "magnetic_order": "ferrimagnetic", "kind_of_order_is_decided_in_this_method": false}, "notes_on_the_results": {"notes": ["Those differ slightly, which adds to the error of any difference between the runs, and can by itself fail a check.", "Perturbation theory here doesn't take r²SCAN with spin, so the electronic permittivity is HSE06's, on the same structure. The field's k-mesh was a little too coarse. So HSE06's response is corrected by half of the change that PBEsol shows from that mesh to a converged one, since HSE06's electronic permittivity changed by about that share in our tests. Uncorrected, the mean electronic permittivity is 3.50.", "Of the 11.7 that the ions add to the mean permittivity, 1.14 comes from the vibration at 43 cm⁻¹ (kinetic energy 72% Gd, 16% O and 12% Ge). The polar vibrations' mean frequency, weighted by what each adds and taken over inverse squares, is 103 cm⁻¹.", "The lowest optical vibration's kinetic energy is 72% Gd, 16% O and 12% Ge, and the highest one's 92% O.", "For comparison, the crystal was relaxed again and calculated wholly in PBEsol. Its volume there is 1.2% smaller. Its gap on the k-mesh is then 3.29 eV. That gives a mean electronic permittivity of 4.14 and a static one of 17.2, with the lowest vibration at 33 cm⁻¹. That relaxation, and any run in PBEsol with phonons or Berry phases, count in this record's times, but not in its values.", "The remaining notes are on the crystal's structure and ground state.", "The crystal lies 15 meV per atom above another structure of this formula, one from OQMD in space group P4_12_12.", "The magnetic order is undecided, since the lowest states are too close to rank with confidence. Its opposed Gd moments are equal, as in an antiferromagnet, and it counts as ferrimagnetic only because no symmetry relates their sites."]}, "run_times": {"this_property": ["r²SCAN finite-difference Γ-point phonons with their ground state (22 atoms, 36 k-points, spin-polarised): 26 min on 16 vCPUs (AMD EPYC).", "r²SCAN single point with Berry-phase polarisation, 133 runs (22 atoms, 4×4×4 k-mesh, spin-polarised): 20 to 50 s each on 16 vCPUs, summing to 67 min.", "HSE06 single point (22 atoms, 12 k-points, spin-polarised): 39 s on 16 vCPUs (AMD EPYC).", "HSE06 DFPT permittivity and Born charges with their ground state (22 atoms, 12 k-points, spin-polarised): 32 min on 16 vCPUs (AMD EPYC).", "PBEsol single point (22 atoms, 36 k-points, spin-polarised): 30 s on 4 vCPUs (AMD EPYC).", "PBEsol single point, 2 runs (22 atoms, 150 k-points, spin-polarised): 31 to 54 s each on 16 vCPUs.", "PBEsol single point with band energies, 5 runs (22 atoms, 150 k-points, spin-polarised): from 43 s (bands at 30 k-points) to 77 s (bands at 126 k-points) on 16 vCPUs (AMD EPYC), summing to 5.3 min.", "PBEsol DFPT permittivity and Born charges with their ground state (22 atoms, 12 k-points, spin-polarised): 81 s on 16 vCPUs (AMD EPYC).", "PBEsol DFPT permittivity and Born charges with their ground state (22 atoms, 4×4×4 k-mesh, further k-points of its own for the field's response, spin-polarised): 2.7 min on 16 vCPUs (AMD EPYC).", "PBEsol relaxation (22 atoms, 36 k-points, spin-polarised, 10 steps): 51 s on 16 vCPUs (AMD EPYC).", "PBEsol DFPT Γ-point phonons, permittivity and Born charges with their ground state (22 atoms, 36 k-points, further k-points of its own for the field's response, spin-polarised): 2.9 min on 16 vCPUs (AMD EPYC).", "Together these used 38 vCPU-hours."]}}